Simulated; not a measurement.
{"formula": "Li2TlAgCl6", "space_group": "R3", "property": "refractive index and optical absorption", "method": {"name": "r²SCAN by independent particles, moved to HSE06's gap, without excitons, local fields, phonons or spin–orbit coupling", "program": "dft", "known_error": "In our tests on 54 crystals with direct gaps over 1.2 eV, it missed the refractive index measured below the gap by 3% on average, while Abbe numbers were about a quarter too high, and absorption near the edge was often only half the measured."}, "notes": ["If p, d or f levels of Tl form a band edge, spin–orbit coupling mixes them, which can brighten a weak or forbidden transition, though not one that parity forbids.", "The onsets share the error of HSE06's gap. In our tests on 80 compounds of Cu or Ag, HSE06 missed the measured gap by 0.35 eV on average, and was usually too narrow.", "In our tests on five halides of Tl or Pb, HSE06's gap with the coupling was 0.4 to 1.0 eV narrower than the measured one.", "Coordinates of k are in the reciprocal axes of the conventional cell.", "The remaining notes are on the crystal's structure and ground state.", "r²SCAN puts Cu's and Ag's filled d levels too high, so such a compound's gap is typically 1 to 2 eV too narrow, and can close."], "structure": {"cell": {"a": 6.553, "c": 18.012}, "sites": [["Li", "3a", 0, 0, 0], ["Li", "3a", 0, 0, 0.4949], ["Tl", "3a", 0, 0, 0.6887], ["Ag", "3a", 0, 0, 0.202], ["Cl", "9b", 0.0038, 0.3181, 0.0923], ["Cl", "9b", 0.0112, 0.6374, 0.2598]], "relaxed_in": "r²SCAN", "starting_structure": "a calculated one from the Alexandria database"}, "values": {"refractive_index_at_long_wavelengths": 1.99, "electronic_permittivity": 3.97, "refractive_index_at_589_nm": 2.16, "refractive_index_at_589_nm_by_polarisation": {"across c": 2.15, "along c": 2.18}, "birefringence_at_long_wavelengths": 0.003, "birefringence_at_589_nm": 0.027, "abbe_number": null, "onset_of_direct_absorption_at_1_per_μm_eV": 2.46, "onset_above_band_gap_eV": 0.2, "onset_of_direct_absorption_at_10_per_μm_eV": 2.78, "direct_absorption_at_589_nm_per_μm": 0, "efficiency_of_an_ideal_solar_cell_0.5_μm_thick_by_direct_absorption_percent": 12.9}, "ground_state": {"method": "r²SCAN", "program": "dft", "energy_above_hull_meV_per_atom": 6, "magnetic_order": "none"}, "notes_on_the_results": {"notes": ["Every transition is moved up by 0.89 eV, which makes the least direct gap 2.27 eV, as in HSE06. That is also its band gap, to within 0.02 eV.", "The transition across r²SCAN's least direct gap, at a point near k = (0, 0, 0.09), is weak: its Kane energy 2|p|²/m is 0.02 eV, as a mean over polarisations (0.03 across c and 0.00 along c). That is summed over the 2 transitions within about 0.03 eV of the lowest. The first transition at that point whose mean Kane energy is 1 eV or more lies 1.04 eV higher.", "The polarisations' onsets lie close together: their spread, from where one reaches 1 per μm to where all do, is 0.03 eV.", "Up to 9 eV, the mean ε₂, smoothed by 0.1 eV, has 5 peaks, of which the lowest in energy and the most prominent are 3.9 at 2.9 eV, 2.1 at 3.9 eV, 3.1 at 6.4 eV and 3.1 at 7.8 eV.", "The mean index rises by 0.2812 from 656 to 486 nm, for an Abbe number of 4.1, which doesn't count, since the crystal absorbs at or near those wavelengths.", "Sunlight (AM1.5G) offers 9.7 mA/cm² above the band gap of 2.26 eV, of which a film 500 nm thick on a mirror, with no reflection at its front, absorbs 7.2. With only the radiative loss of a perfect absorber with that gap, a film's efficiency would be 12.9%."]}, "run_times": {"this_property": ["HSE06 single point with band energies (10 atoms, 4×4×4 k-mesh, bands at 2 k-points): 43 s on 16 vCPUs (Intel Xeon).", "r²SCAN single point with independent-particle optics (10 atoms, 98 k-points, 83 bands, k·p interpolation between the k-points): 56 s on 4 vCPUs (Intel Xeon).", "r²SCAN single point with independent-particle optics (10 atoms, 98 k-points, 1 k-point for the optics, 15 empty bands): 23 s on 4 vCPUs (Intel Xeon).", "Together these used 17 vCPU-minutes."]}}